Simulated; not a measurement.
{"what": "The passage of one Cu atom through monolayer 1T-HfS₂ with one S vacancy in the upper face.", "series": ["Metals through monolayer 1T-HfS₂ with one S vacancy in the upper face (the metal changes)", "Cu through openings in monolayer 1T-HfS₂ (the opening changes)", "Cu through sheets with one chalcogen vacancy in the upper face (the sheet changes)"], "method": "Plane-wave PAW DFT in our DFT code, with a smooth cutoff about 450 eV, Gaussian smearing of 0.01 eV, a dipole correction and a search for lower electronic states at each minimum and top. Structures, and every value that names no other method, are from r²SCAN+rVV10 on Γ alone, at its own lattice constant. The values of HSE06+rVV10, rev-vdW-DF2, RPBE are single points at those structures, and not their own minima or saddles. HSE06's rVV10 has our DFT code's own fitted damping. RPBE has no dispersion. Each value under energies includes the change that r²SCAN+rVV10 gave on a Γ-centred 3×3 k-mesh. The periodic cell is neutral, with one guest, and the sheet free-standing, with no substrate, metal film or field. Energies are static, with no zero-point or thermal terms, and with collinear spin and no spin–orbit coupling.", "search": "The learned potential PET-MAD-S 1.6 proposed the structures: it dropped the atom on up to ten spots of each face (or of one, where they're alike) and put it at 16 random places in the sheet, all within 2.7 Å of the defect's middle, and relaxed 15 ways through, of which 1 had its minima relaxed in DFT. The minima and tops given here were then relaxed in r²SCAN+rVV10, with every atom free and the cell fixed, the tops by a climbing elastic band. The atom was also dropped into the widest channel in r²SCAN+rVV10 itself. The path is the lowest over all those hops, which may be joined through copies by symmetry. Hops that looked far lower than the highest weren't climbed. No path was tried on which the atom stays behind in place of one of the sheet's, so a lower route may exist.", "lab_check": "The barriers are unchecked, as we found no measured one for a metal's passage through a known opening. Against related measurements, mostly on supported sheets or bulk crystals, r²SCAN+rVV10 missed two of our marks. Taking a top under the free atom's energy plus 0.3 eV as passable, it gave 4 of 5 reported outcomes (3 of them inferred with DFT's help), but not the only one that was blocked, Au at bilayer silica. For K on graphene it gave a binding 46% (0.46 eV) stronger, and a height just over 7% lower, than those on graphite, against marks of 25% and 7%. It met our marks on 6 bond lengths in graphene's holes (1.2% off on average; 4 are EXAFS fits of N-doped carbon powders) and on adatoms' sites and magnetism (5 of 6 right, but not Co's site).", "known_errors": "The search can miss a lower path or minimum. A second one, with other random starts and twice the effort, moved 5 of 58 random cases' barriers by over 0.1 eV: one down by 0.4 eV (53%), and four up by 8 to 14%. Another learned potential led DFT to a barrier over 0.1 eV lower in 2 of 27 (by 4 to 5%), and to such a deeper minimum in 1 of 28 (by 7% of its binding). Cells about twice as large moved 10 barriers by 0.05 eV on average (1.5% of their mean, but 45% of the smallest), and their binding energies by up to 7%, though the cases that depend most on the k-mesh weren't among them. In 4 cases VASP, on the same structures, differed by up to 0.02 eV in the barrier (at most 8%) and up to 0.13 eV in the binding energy (29% of that one).", "definitions": "A minimum counts if the guest has pulled none of the sheet's atoms from its place and lies within 3.5 Å of the defect's axis, or else only where no other was found. A landing is the lowest such one that an atom dropped from that side relaxed into, which can lie within the sheet, or at which the proposed paths stopped at over 1.9 Å from the middle on that side, if the way from there has the same top. A barrier is the path's top over that landing, so it leaves out the energy to get away again afterwards. The binding energy is the free atom's and the empty sheet's, less that of the deepest minimum that counts, which needn't lie on the path. A height is over the sheet's middle plane, as that lies about the atom. The solid metal is fcc Cu.", "empty_sheet": {"cell": "Hf16S31", "unstrained_lattice_constant_A": 3.633, "faces_are_alike": false, "widest_straight_channel_radius_to_the_nuclei_A": 2.03, "cell_moment_muB": {"r²SCAN+rVV10": 0.0, "HSE06+rVV10": 0.0, "rev-vdW-DF2": 0.0, "RPBE": 0.0}, "highest_filled_and_lowest_empty_level_from_the_upper_vacuum_eV": {"r²SCAN+rVV10": [-5.13, -4.97], "HSE06+rVV10": [-5.17, -4.81]}, "about": "This is the lowest form that was found from starts near the plain cut. One whose atoms have hopped to other sites could be lower.", "largest_move_as_the_opening_relaxed_A": 0.41}, "free_atom_moment_muB": {"r²SCAN+rVV10": 1.0, "HSE06+rVV10": 1.0, "rev-vdW-DF2": 1.0, "RPBE": 1.0}, "energies": {"barrier_from_above_eV": {"r²SCAN+rVV10": 1.53, "HSE06+rVV10": 1.78, "rev-vdW-DF2": 1.6, "RPBE": 1.88}, "barrier_from_below_eV": {"r²SCAN+rVV10": 0.52, "HSE06+rVV10": 0.52, "rev-vdW-DF2": 0.6, "RPBE": 0.89}, "binding_energy_eV": {"r²SCAN+rVV10": 3.69, "HSE06+rVV10": 3.35, "rev-vdW-DF2": 3.3, "RPBE": 2.73}, "top_over_the_free_atom_eV": {"r²SCAN+rVV10": -2.15, "HSE06+rVV10": -1.57, "rev-vdW-DF2": -1.7, "RPBE": -0.85}, "deepest_minimum_over_the_solid_metal_eV": {"r²SCAN+rVV10": 0.45}, "top_over_the_solid_metal_eV": {"r²SCAN+rVV10": 1.98}, "deepest_minimum_over_an_adatom_on_the_perfect_sheet_eV": {"r²SCAN+rVV10": -0.79, "HSE06+rVV10": -0.95, "rev-vdW-DF2": -0.76, "RPBE": -0.77}, "top_over_an_adatom_on_the_perfect_sheet_eV": {"r²SCAN+rVV10": 0.74, "HSE06+rVV10": 0.83, "rev-vdW-DF2": 0.83, "RPBE": 1.12}}, "agreement": {"barrier_from_above": "The 4 functionals span 0.35 eV (23% of r²SCAN+rVV10's value), and agree on the sign.", "binding_energy": "The 4 functionals span 0.96 eV (26% of r²SCAN+rVV10's value), and agree on the sign.", "top_over_the_free_atom": "The 4 functionals span 1.30 eV (60% of r²SCAN+rVV10's value), and agree on the sign."}, "rates": {"about": "log₁₀ of the passages a second of an atom at the upper landing, by Arrhenius's law with an assumed, and not calculated, attempt frequency of 10¹³ per second. It leaves out getting away on the far side, and the atom's leaving by easier ways.", "at_100_C": {"r²SCAN+rVV10": -7.7, "HSE06+rVV10": -11.0, "rev-vdW-DF2": -8.6, "RPBE": -12.4, "spread_in_decades": 4.7}, "at_400_C": {"r²SCAN+rVV10": 1.5, "HSE06+rVV10": -0.3, "rev-vdW-DF2": 1.0, "RPBE": -1.1, "spread_in_decades": 2.6}}, "landing_from_above": {"height_A": 1.57, "nearest_neighbours_A": {"Hf": [2.76, 2.76, 2.76]}, "guest_hirshfeld_moment_muB": 0.01, "guest_bader_charge_e": -0.38, "largest_move_of_a_sheet_atom_A": 0.22, "cell_moment_muB": {"r²SCAN+rVV10": 1.0, "HSE06+rVV10": 1.0, "rev-vdW-DF2": 1.0, "RPBE": 1.0}, "about_the_moments": "On the finer k-mesh r²SCAN+rVV10 gives the cell 0.78 μB, so these moments, and the splitting of any levels, come partly from the coarser one.", "highest_filled_and_lowest_empty_level_from_the_upper_vacuum_eV": {"r²SCAN+rVV10": [-5.02, -4.9], "HSE06+rVV10": [-5.06, -4.75]}}, "landing_from_below": {"height_A": -1.59, "nearest_neighbours_A": {"S": [2.17, 2.17, 2.17], "Hf": [2.83, 2.84, 2.84]}, "guest_hirshfeld_moment_muB": 0.01, "guest_bader_charge_e": 0.36, "largest_move_of_a_sheet_atom_A": 0.18, "cell_moment_muB": {"r²SCAN+rVV10": 1.0, "HSE06+rVV10": 1.0, "rev-vdW-DF2": 1.0, "RPBE": 1.0}, "highest_filled_and_lowest_empty_level_from_the_upper_vacuum_eV": {"r²SCAN+rVV10": [-5.08, -5.01], "HSE06+rVV10": [-5.11, -4.86]}}, "top_of_the_path": {"height_A": 0.11, "nearest_neighbours_A": {"Hf": [2.46, 2.46, 2.46], "S": [2.53, 2.53, 2.53]}, "guest_hirshfeld_moment_muB": 0.0, "guest_bader_charge_e": -0.36, "largest_move_of_a_sheet_atom_A": 0.1, "cell_moment_muB": {"r²SCAN+rVV10": 1.0, "HSE06+rVV10": 1.0, "rev-vdW-DF2": 1.0, "RPBE": 1.0}, "about_the_moments": "On the finer k-mesh r²SCAN+rVV10 gives the cell 0.67 μB, so these moments, and the splitting of any levels, come partly from the coarser one.", "highest_filled_and_lowest_empty_level_from_the_upper_vacuum_eV": {"r²SCAN+rVV10": [-5.3, -5.16], "HSE06+rVV10": [-5.34, -5.02]}, "energy_of_bending_the_sheet_alone_eV": 0.26}, "path": {"about": "From above to below, in r²SCAN+rVV10, without the finer mesh. Energies count from the landing from above, and the images' include the smearing's entropy.", "steps": [{"minimum_eV": 0.0, "height_A": 1.57, "nearest_neighbours_A": {"Hf": [2.76, 2.76, 2.76]}}, {"hop": "climbed", "top_eV": 1.5, "images_height_A": [1.57, 0.96, 0.11, -0.65, -1.32, -1.59], "images_eV": [0.0, 0.65, 1.5, 1.07, 0.8, 0.82], "images_cell_moment_muB": [1.0, 1.0, 1.0, 1.0, 1.0, 1.0]}, {"minimum_eV": 0.82, "height_A": -1.59, "nearest_neighbours_A": {"S": [2.17, 2.17, 2.17], "Hf": [2.83, 2.84, 2.84]}}], "crosses_this_far_from_the_axis_A": 0.0}, "structures": {"about": "Cartesian positions in Å, from r²SCAN+rVV10, of the guest and of 24 of the sheet's atoms about its way.", "cell": [[14.533, 0.0, 0.0], [-7.267, 12.586, 0.0], [0.0, 0.0, 17.0]], "empty": ["Hf -2.09 1.21 -0.27", "S -1.76 -1.01 -1.39", "S -1.82 3.06 1.38", "S -3.79 2.19 -1.58", "Hf 0.00 -2.41 -0.27", "S 1.74 -3.10 1.38", "S 0.00 -4.37 -1.58", "Hf 2.09 1.21 -0.27", "S 3.56 0.04 1.38", "S 1.76 -1.01 -1.39", "Hf 0.00 4.20 0.01", "S 1.82 3.06 1.38", "S 0.00 2.03 -1.39", "S -1.83 5.25 -1.41", "Hf 3.64 -2.10 0.01", "S 3.63 -4.21 -1.41", "S 5.46 -1.04 -1.41", "S 3.79 2.19 -1.58", "S 1.83 5.25 -1.41", "S -3.56 0.04 1.38", "S -5.46 -1.04 -1.41", "Hf -3.64 -2.10 0.01", "S -1.74 -3.10 1.38", "S -3.63 -4.21 -1.41"], "landing_from_above": ["Cu 0.00 0.00 1.45", "Hf -1.90 1.10 -0.23", "S -1.84 -1.06 -1.54", "S -1.77 3.04 1.39", "S -3.72 2.15 -1.49", "Hf 0.00 -2.19 -0.23", "S 1.75 -3.06 1.39", "S 0.00 -4.30 -1.49", "Hf 1.90 1.10 -0.23", "S 3.52 0.01 1.39", "S 1.84 -1.06 -1.54", "Hf 0.00 4.20 -0.03", "S 1.77 3.04 1.39", "S 0.00 2.12 -1.54", "S -1.85 5.25 -1.41", "Hf 3.64 -2.10 -0.03", "S 3.62 -4.22 -1.41", "S 5.47 -1.03 -1.41", "S 3.72 2.15 -1.49", "S 1.84 5.25 -1.41", "S -3.52 0.01 1.39", "S -5.47 -1.03 -1.41", "Hf -3.64 -2.10 -0.03", "S -1.75 -3.06 1.39", "S -3.62 -4.22 -1.41"], "landing_from_below": ["Cu 0.00 0.00 -1.72", "Hf -2.12 1.22 -0.27", "S -1.87 -1.08 -1.52", "S -1.81 3.04 1.37", "S -3.80 2.20 -1.58", "Hf 0.01 -2.44 -0.28", "S 1.73 -3.09 1.37", "S 0.00 -4.39 -1.59", "Hf 2.12 1.21 -0.28", "S 3.53 0.05 1.38", "S 1.87 -1.08 -1.51", "Hf 0.00 4.26 0.05", "S 1.81 3.04 1.36", "S 0.00 2.16 -1.52", "S -1.83 5.26 -1.39", "Hf 3.69 -2.13 0.05", "S 3.64 -4.20 -1.41", "S 5.46 -1.05 -1.40", "S 3.80 2.20 -1.59", "S 1.82 5.26 -1.40", "S -3.54 0.04 1.38", "S -5.47 -1.05 -1.39", "Hf -3.69 -2.13 0.05", "S -1.72 -3.09 1.36", "S -3.64 -4.20 -1.40"], "top_of_the_path": ["Cu 0.00 0.00 0.06", "Hf -2.12 1.23 -0.17", "S -1.79 -1.03 -1.41", "S -1.83 3.12 1.41", "S -3.83 2.21 -1.55", "Hf 0.00 -2.45 -0.17", "S 1.79 -3.14 1.41", "S 0.00 -4.42 -1.55", "Hf 2.12 1.22 -0.17", "S 3.62 0.03 1.41", "S 1.79 -1.03 -1.41", "Hf 0.00 4.20 -0.01", "S 1.83 3.12 1.41", "S 0.00 2.06 -1.41", "S -1.83 5.24 -1.42", "Hf 3.64 -2.10 -0.01", "S 3.62 -4.21 -1.42", "S 5.46 -1.04 -1.42", "S 3.83 2.21 -1.55", "S 1.83 5.24 -1.42", "S -3.62 0.03 1.41", "S -5.46 -1.03 -1.42", "Hf -3.64 -2.10 -0.01", "S -1.79 -3.14 1.41", "S -3.62 -4.21 -1.42"]}, "run_times": ["relaxation with r²SCAN+rVV10 in our DFT code (3 atoms): 8 s on 8 vCPUs (AMD EPYC).", "starting structures, relaxed by the learned potential PET-MAD-S 1.6 (47 atoms): 39 s on 4 vCPUs (AMD EPYC).", "r²SCAN+rVV10 relaxations in our DFT code, with searches for lower electronic states, 24 runs (47 to 48 atoms): 51 to 237 s each on 16 vCPUs (AMD EPYC).", "a search for resting places and paths, by the learned potential PET-MAD-S 1.6 (48 atoms): 498 s on 8 vCPUs (AMD EPYC).", "r²SCAN+rVV10 climbing elastic band in our DFT code, with a search for lower electronic states at its top (48 atoms): 374 s on 16 vCPUs (AMD EPYC).", "single points in our DFT code, with searches for lower electronic states, by r²SCAN+rVV10, rev-vdW-DF2, RPBE, 5 runs (1 to 48 atoms): 31 to 561 s each on 16 vCPUs (AMD EPYC).", "HSE06+rVV10 single point in our DFT code, started from r²SCAN+rVV10's, with searches for lower electronic states, 5 runs (1 to 48 atoms): 21 to 51 s each on one H200.", "single points in our DFT code, with searches for lower electronic states, by r²SCAN+rVV10 (47 atoms): 65 s on 16 vCPUs (AMD EPYC).", "r²SCAN+rVV10 relaxation of the solid metal in our DFT code (1 atoms): 8 s on 8 vCPUs (AMD EPYC)."]}